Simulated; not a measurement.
{"formula": "Sr2PtCu3Ga4", "space_group": "P-4m2", "property": "plasma frequency and Fermi velocity", "method": {"name": "r²SCAN", "program": "The DFT code and BoltzTraP2 26.3.1", "known_error": "In our tests on 28 metals, its plasma frequencies missed the measured ones by 13% in the median and were mostly too high, most of all in the magnets Fe and FeSn, at 1.7 and 2.6 times the measured."}, "notes": ["BoltzTraP2 interpolated the bands from 702 irreducible k-points. The sums over the Fermi surface are at 300 K, without spin–orbit coupling. The plasma frequency is Drude's, unscreened. All electrons are taken to have one mean free path λ, which isn't calculated. Correlations that make electrons heavier are left out."], "structure": {"cell": {"a": 4.25, "c": 10.499}, "sites": [["Sr", "2g", 0, 0.5, 0.2515], ["Pt", "1a", 0, 0, 0], ["Cu", "1b", 0.5, 0.5, 0], ["Cu", "2g", 0, 0.5, 0.6293], ["Ga", "1c", 0.5, 0.5, 0.5], ["Ga", "1d", 0, 0, 0.5], ["Ga", "2g", 0, 0.5, 0.8735]], "relaxed_in": "r²SCAN", "starting_structure": "a calculated one from the Alexandria database"}, "values": {"plasma_frequency_eV": 5.26, "rms_fermi_velocity_1e5_m_per_s": 6.69, "resistivity_times_mean_free_path_1e-16_ohm_m2": 12.5, "lowest_plasma_frequency_eV": 3.6, "highest_plasma_frequency_eV": 5.91, "resistivity_times_mean_free_path_along_best_axis_1e-16_ohm_m2": 9.7, "resistivity_times_mean_free_path_along_worst_axis_1e-16_ohm_m2": 29.0}, "ground_state": {"method": "r²SCAN", "program": "dft", "energy_above_hull_meV_per_atom": 56, "magnetic_order": "none"}, "notes_on_the_results": {"notes": ["The plasma frequency is 5.91 eV in the ab plane and 3.60 along c, with a root mean square of 5.26. On their own k-mesh, these sums have 0.45 states per eV and atom at the Fermi level.", "The resistivity times λ is 9.70 × 10⁻¹⁶ Ω m² in the ab plane and 29.0 along c, with a harmonic mean of 12.5."]}, "run_times": {"this_property": ["r²SCAN single point with band energies (10 atoms, 256 k-points, bands at 50 k-points): 30 s on 4 vCPUs (AMD EPYC).", "r²SCAN single point with band energies, 6 runs (10 atoms, 256 k-points): from 18 s (bands at 276 k-points) to 37 s (bands at 702 k-points) on 16 vCPUs (AMD EPYC), summing to 2.9 min.", "BoltzTraP2, band interpolation and Boltzmann transport, 4 runs (10 atoms, 8 bands): from 4 s (50 irreducible k-points) to 9 s (702 irreducible k-points) on 4 vCPUs (AMD EPYC), summing to 26 s.", "Together these used 50 vCPU-minutes."]}}